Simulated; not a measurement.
{"formula": "Cs2LiUCl6", "space_group": "Fm-3m", "property": "magnetic ordering temperature, exchange couplings and magnons", "method": {"name": "r²SCAN+U (U = 1 eV on uranium) fit to collinear orders' energies, with a classical Monte Carlo", "program": "The DFT code and UppASD 6.0.2", "known_error": "Our tests had too few crystals with such spins to give its error."}, "notes": ["These values belong to the calculated collinear order, which may well not be the real one, and another order would have others.", "The couplings are from the energies of collinear orders, with the relaxed crystal held. 8 runs were made, in cells of up to 40 atoms. The k-meshes have 9 to 27 points.", "The remaining notes are on the crystal's structure and ground state.", "The ground state's moments on uranium are the spins alone, without the orbital moments that spin–orbit coupling brings. The real moments on uranium, and their order, may be quite different, or they may vanish.", "In our tests on UO₂, CeO₂ and CeF₃, the gap in r²SCAN+U was about 1 to 3 eV too narrow (against the measured gaps in Chen and Kaltsoyannis, J. Phys. Chem. C 126, 11426, 2022; Lukens et al., Chemical Science, 2023; and Itoh et al., Journal of Luminescence, 2009).", "With spin–orbit coupling a gap in r²SCAN+U is usually too narrow, so it needn't be nearer the real one than the gap without.", "r²SCAN+U can choose the wrong magnetic order, or give one to a crystal that really has none."], "caution": "Some of these results are doubtful; see the notes after them.", "values": {"curie_temperature_K": null}, "structure": {"cell": {"a": 10.696}, "sites": [["Cs", "8c", 0.25, 0.25, 0.25], ["Li", "4a", 0, 0, 0], ["U", "4b", 0.5, 0.5, 0.5], ["Cl", "24e", 0.2426, 0, 0]], "relaxed_in": "r²SCAN+U (U = 1 eV on uranium)", "starting_structure": "a calculated one from the Alexandria database"}, "ground_state": {"method": "r²SCAN+U", "program": "dft", "energy_above_hull_meV_per_atom": 0, "magnetic_order": "ferromagnetic", "kind_of_order_is_decided_in_this_method": false}, "notes_on_the_results": {"notes": ["Because of the f moments of U, none of the figures below is given as a value.", "They are fitted to E = −Σ J e·e over pairs of unit vectors, so a positive J favours parallel spins. There is 1 coupling, out to 7.6 Å, which takes in those of longer bonds. The fit misses the energies by 0.00 meV per spin, where those energies span 0.07 meV per spin. The spins are U 3.0 μB, by the orders' net moments. Spin–orbit coupling is left out, and the functional describes the f moments of U badly, so what follows may be far from the truth.", "No coupling reaches 0.01 meV, so its spins are as good as free, and there are no values.", "The remaining notes are on the crystal's structure and ground state.", "The magnetic order is undecided, since the lowest states are too close to rank with confidence. The spins lie 7.6 Å or more apart and hardly couple, so they would be paramagnetic at all but the lowest temperatures.", "The gap depends on the order: in r²SCAN+U and on the same k-points, another state, with opposed spins and no net moment, has a gap that is 0.12 eV wider."]}, "run_times": {"this_property": ["r²SCAN+U single point, 4 runs (20 atoms, spin-polarised): from 49 s (25 k-points) to 86 s (3×3×3 k-mesh) on 4 vCPUs (Intel Xeon), summing to 4.4 min.", "r²SCAN+U single point, 4 runs (40 atoms, spin-polarised): from 46 s (9 k-points) to 1.7 min (18 k-points) on 16 vCPUs (Intel Xeon), summing to 4.6 min.", "Together these used 92 vCPU-minutes."]}}